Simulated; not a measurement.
{"formula": "BaB2S4", "space_group": "P2_1/c", "property": "relaxed structure and formation energy", "method": {"name": "r²SCAN", "program": "dft", "known_error": "On compounds other than oxides and halides in our tests, it missed measured formation enthalpies by 0.06 eV per atom and volumes by 1.6% on average. Its competing phases and elements may have used any of our builds. Put on one zero, their energies agreed within 0.13 meV per atom in nine of ten, but about one magnetic run in fifty ended in another state."}, "notes": ["A learned potential took the relaxation's first steps, and DFT finished it. No distortion of lower symmetry was looked for, except any that an order of spins or orbitals brings, so the crystal may be unstable against one.", "The hull is built from a list of measured and predicted phases of these elements, in the same method. Most of those were relaxed by a learned potential and then loosely by DFT, which in a few left the potential's cell as it was.", "A label such as B1 counts that element's sites, in the structure's order.", "The formation energy is relative to bcc Ba, α-rhombohedral B and orthorhombic S₈.", "The gap in r²SCAN is typically 20 to 30% too narrow, by our tests."], "values": {"formation_energy_eV_per_atom": -1.141, "energy_above_hull_meV_per_atom": 12, "cohesive_energy_eV_per_atom": 4.89, "band_gap_eV": 2.98, "gap_is_direct": true, "least_direct_gap_eV": 2.98, "density_g_per_cm3": 3.35, "volume_Å3_per_atom": 20.33, "magnetic_order": "none", "dimensions_of_bonding": 3, "is_polar": false, "nearest_neighbours_Å": {"B–S": 1.89, "Ba–S": 3.12}, "neighbours": {"Ba": "9 S at 3.12 to 3.57 Å", "B1 and B2": "4 S at 1.89 to 1.98 Å", "S1 and S3": "2 B at 1.92 to 1.95 Å (108 to 109° apart) and 2 Ba at 3.12 to 3.24 Å", "S2": "2 B at 1.97 and 1.98 Å (85° apart) and 3 Ba (2 at 3.41 and 1 at 3.42 Å)", "S4": "2 B at 1.89 and 1.92 Å (111° apart) and 2 Ba at 3.18 and 3.57 Å"}, "shortest_distances_of_other_pairs_Å": {"Ba–B": 3.75}, "lowest_mixture_of_other_formulas": [{"formula": "BaB4S7", "space_group": "Pmn2_1", "share_of_atoms": 0.686, "formation_energy_eV_per_atom": -0.867, "structure_is_from": "Alexandria"}, {"formula": "Ba3B2S6", "space_group": "C2/c", "share_of_atoms": 0.314, "formation_energy_eV_per_atom": -1.667, "structure_is_by_analogy": true}], "energy_above_that_mixture_meV_per_atom": -23}, "measured": ["Measured on BaB2S4 (Cc): volume 20.99 Å³/atom (diffraction)."], "structure": {"cell": {"a": 6.811, "b": 14.491, "c": 6.16, "beta": 110.57}, "sites": [["Ba", "4e", 0.1889, 0.1027, 0.316], ["B", "4e", 0.2748, 0.7296, 0.8087], ["B", "4e", 0.4625, 0.5848, 0.5594], ["S", "4e", 0.0987, 0.7354, 0.9959], ["S", "4e", 0.2813, 0.0093, 0.8503], ["S", "4e", 0.3611, 0.603, 0.8096], ["S", "4e", 0.4782, 0.1951, 0.0686]], "relaxed_in": "r²SCAN", "before_relaxation": {"source": "a guess, made by putting other elements into another crystal's structure, and relaxing or resizing it with learned potentials", "space_group": "P2_1/c", "cell": {"a": 6.811, "b": 14.47, "c": 6.18, "beta": 109.68}, "sites": [["Ba", "4e", 0.1888, 0.1028, 0.318], ["B", "4e", 0.2757, 0.73, 0.8061], ["B", "4e", 0.4621, 0.584, 0.5565], ["S", "4e", 0.0995, 0.7367, 0.9953], ["S", "4e", 0.2817, 0.0101, 0.8539], ["S", "4e", 0.3646, 0.6037, 0.8099], ["S", "4e", 0.4795, 0.1946, 0.075]]}}, "notes_on_the_results": {"notes": ["Through its 9 S, Ba shares edges with 5 Ba and 5 B, and corners with 2 Ba and 8 B. Through its 4 S, B1 shares edges with 2 Ba, and corners with 4 Ba and 4 B (B–S–B 108 to 111°). Through its 4 S, B2 shares edges with 3 Ba and 1 B, and corners with 4 Ba and 2 B (B–S–B 109 to 111°).", "The crystal lies 12 meV per atom above another structure of this formula, a measured one (COD 1510637) in space group Cc. That structure has a formation energy of −1.154 eV per atom and 21.7 Å³ per atom, and is listed with 14 atoms in its primitive cell. On its own mesh of k-points, that structure's gap is 3.1 eV in r²SCAN.", "The relaxed crystal is itself among the listed phases, one built by analogy with a form of SrB₂S₄.", "No moments survive from a start with parallel spins.", "The band gap is direct, at Γ."]}, "run_times": {"relaxation_and_ground_state": ["The learned potential PET-MAD, first guess at the structure, which DFT may not use (28 atoms): 19 s on 4 vCPUs (AMD EPYC).", "r²SCAN single point, 2 runs (28 atoms): 8 s (18 k-points, spin-polarised) and 13 s (72 k-points) on 16 vCPUs (AMD EPYC).", "r²SCAN relaxation (28 atoms, 18 k-points, 5 steps): 11 s on 16 vCPUs (AMD EPYC).", "r²SCAN single point with band energies (28 atoms, 18 k-points, bands at 54 k-points): 17 s on 16 vCPUs (AMD EPYC).", "r²SCAN single point with band energies (28 atoms, 18 k-points, bands at 5 k-points): 17 s on 4 vCPUs (AMD EPYC).", "Together these used 15 vCPU-minutes."]}}